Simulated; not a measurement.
{"formula": "MgP2O6", "space_group": "C2/c", "property": "point defect", "of": {"defect": "S on O's site", "site": ["O", "8f", 0.0759, 0.1072, 0.1517]}, "method": {"name": "HSE06 supercell at one k-point, with the atoms held where r²SCAN left them after a search in PBEsol, and corrected for its size", "program": "VASP 6.6.1, with our DFT code for the band gap and the permittivities, and pydefect 0.10.1 for the correction", "known_error": "This sort of defect wasn't checked systematically, but donors' levels deeper than 0.1 eV were 0.3 eV from measured ones on average, and anion vacancies' 0.5 eV."}, "notes": ["An electron that might trap itself beside it wasn't sought. Only the nearest neighbours are listed, so longer bonds may be left out.", "The remaining notes are on the crystal's structure and ground state.", "The gap in r²SCAN is typically 20 to 30% too narrow, by our tests."], "caution": "Some of these results are doubtful; see the notes after them.", "values": {"host_band_gap_eV": 7.74, "stable_charges": null, "transition_levels": [{"charges": "+1/0", "above_valence_band_eV": 0.73, "below_conduction_band_eV": 7.01}, {"charges": "0/-2", "above_valence_band_eV": null, "below_conduction_band_eV": null}]}, "structure": {"cell": {"a": 11.749, "b": 8.261, "c": 9.982, "beta": 119.04}, "sites": [["Mg", "4c", 0.25, 0.25, 0], ["Mg", "4e", 0, 0.5526, 0.25], ["P", "8f", 0.0088, 0.2383, 0.4768], ["P", "8f", 0.1972, 0.0096, 0.6967], ["O", "8f", 0.0289, 0.3809, 0.4033], ["O", "8f", 0.0493, 0.2588, 0.9185], ["O", "8f", 0.0759, 0.1072, 0.1517], ["O", "8f", 0.1444, 0.146, 0.5665], ["O", "8f", 0.2016, 0.4191, 0.8246], ["O", "8f", 0.2333, 0.0795, 0.8474]], "relaxed_in": "r²SCAN", "starting_structure": "a calculated one from the Materials Project"}, "ground_state": {"method": "r²SCAN", "program": "our DFT code", "energy_above_hull_meV_per_atom": 0, "magnetic_order": "none"}, "notes_on_the_results": {"notes": ["Charges from +2 to −2 were calculated, in a supercell of 108 atoms whose images lie 10.0 Å apart. There, at one mean-value k-point, away from Γ, VASP relaxed 19 defect structures with PBEsol, and then, with r²SCAN, the best at each charge that the defect held. A relaxation stops, often at its first step in the second functional, once it is predicted to gain under 4 meV more in the first or 8 meV in the second, and that gain is counted. One that runs out of steps may have up to 50 meV left. The size correction (after Kumagai and Oba) uses a static permittivity of 4.6 to 6.0 by axis. Of three sites it is on the one that is lowest at a charge of 0, by 0.45 and 0.57 eV in PBEsol. Its other charges were started only there, and on another site its levels may differ. Of the six sites that O has, only three were calculated.", "VASP then ran HSE06 on four of the defect's structures and on the perfect cell, with the atoms held. Those are the states that were stable in r²SCAN or might become so, and the hybrid hasn't tested any other charge. The valence-band top is the perfect cell's highest level, moved by r²SCAN's step from its k-point to the true top, and the gap of 7.7 eV is HSE06's by our DFT code.", "The study in r²SCAN has these doubts. At a charge of −2, but for the move of the conduction-band bottom to HSE06's, electrons are bound hardly more deeply than in the perfect crystal, if at all, and may lie on the host. So that charge isn't counted. Whether a charge more negative than 0 is stable isn't known, since that turns on an energy that this method can't give. The hybrid ran only on its structures, so a level beside a charge of −2 isn't settled here either.", "As the Fermi level rises through the gap, the defect's charge seems to go from +1 to 0, then −2. (+1/0) lies 0.73 eV above the valence-band top and 7.01 eV below the conduction-band bottom. (0/−2) isn't settled, and came out 6.48 eV above the valence-band top and 1.26 eV below the conduction-band bottom. It takes more than one electron at once (negative U), and there the charge −1 lies 0.32 eV higher.", "Counting from the valence-band top, the study from r²SCAN's energies, in the same gap, has (+1/0) at 0.93 eV; (0/−2) at 6.45 eV. Not all of that study's levels are settled.", "At a charge of 0, it has 2 P at 2.04 to 2.07 Å, where O had 2 P at 1.60 Å, and lies 0.6 Å off the site. At a charge of +1, with one unpaired electron and 71% of the atoms' spin on one S, it has 2 P at 2.13 Å, where O had 2 P at 1.60 Å, and lies 0.6 Å off the site. At a charge of −2, it has 1 P at 1.90 Å, where O had 2 P at 1.60 Å (of which 1 P is now 3.16 Å away), and lies 0.6 Å off the site, and one P atom has moved 1.3 Å away from the defect's site.", "In the study in r²SCAN, the last hole at a charge of +1 is bound hardly more deeply, if at all, than one that traps itself in the perfect crystal, which gains 1.04 eV with its self-interaction avoided. So it may belong or pass to the host, and that charge may not be stable. HSE06 often makes so wide a gap too narrow, by a few tenths of an eV or, in the widest, by over 2 eV, so levels may lie further from one edge or both than is given, and one just inside the true gap may be missed.", "Another form of this crystal is 2 meV per atom lower, so this one may be unstable to a distortion that this supercell can't hold."]}, "run_times": {"this_property": ["Our DFT code, r²SCAN single point (36 atoms, 30 k-points): 37 s on 4 vCPUs (AMD EPYC).", "Our DFT code, HSE06 single point with band energies (36 atoms, 16 k-points, bands at 1 k-point): 1.8 min on 16 vCPUs (AMD EPYC).", "Our DFT code, r²SCAN single point with band energies (36 atoms, 48 k-points, bands at 4 k-points): 10 s on 16 vCPUs (AMD EPYC).", "Our DFT code, r²SCAN DFPT Γ-point phonons, permittivity and Born charges with their ground state (36 atoms, 30 k-points, further k-points of its own for the field's response): 94 s on 16 vCPUs (AMD EPYC).", "pydefect, finite-size charge corrections, 20 runs: 2 to 3 s each on 4 vCPUs, summing to 51 s.", "Its runs, timed or not, include those on the perfect crystal, and the semilocal search for the defect's structures."]}}